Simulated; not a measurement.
{"formula": "Ag2AsPSe4", "space_group": "P1", "property": "surface energy and band edges", "of": {"face": "(0 1 1)", "terminations": ["Se, with Se at 0.69 Å and As at 0.89 Å beneath it as cut", "Ag, with Se at 0.53 Å beneath it as cut"]}, "method": {"name": "r²SCAN+rVV10 on a slab, with HSE06 for the band edges that are marked so", "program": "dft", "known_error": "We haven't tested such a face's values against measurement."}, "notes": ["The cut breaks 4.1 Ag–Se (2.64 to 2.66 Å) and 2.0 As–Se (2.46 Å) bonds per nm², besides 2.0 Ag–Ag (3.07 Å) contacts, for the two new faces together.", "The slab's two sides differ, so its energy and stress are their means, and any pair of numbers is in the order of the terminations.", "The slab is bare and stoichiometric. A learned potential (PET-OMat) chose its cut and starting positions, from which r²SCAN+rVV10 relaxed it, with its middle held. A reconstruction may have been missed.", "The remaining notes are on the crystal's structure and ground state.", "r²SCAN+rVV10 puts Cu's and Ag's filled d levels too high, so such a compound's gap is typically 0.6 to 1.1 eV too narrow, and can close."], "caution": "Some of these results are doubtful; see the notes after them.", "values": {"mean_surface_energy_J_per_m2": 0.38, "ionisation_energy_eV": null, "electron_affinity_eV": null, "mean_tensile_surface_stress_averaged_over_directions_N_per_m": 0.2, "outer_atoms_move_out_from_slab_middle_A": [{"Se": 0.04}, {"Ag": -1.45}]}, "structure": {"cell": {"a": 5.795, "b": 5.79, "c": 6.183, "alpha": 90.95, "beta": 91.35, "gamma": 99.41}, "sites": [["Ag", "1a", 0, 0, 0], ["Ag", "1a", -0.0169, 1.0108, 0.4965], ["As", "1a", 0.3582, 0.618, 0.8109], ["P", "1a", 0.5884, 0.3524, 0.3123], ["Se", "1a", 0.2408, 0.4038, 0.1378], ["Se", "1a", 0.3958, 0.2453, 0.6279], ["Se", "1a", 0.6195, 0.9776, 0.2375], ["Se", "1a", 0.9596, 0.6384, 0.7433]], "relaxed_in": "r²SCAN+rVV10", "starting_structure": "a calculated one from the Alexandria database", "slab": {"atoms": 40, "thickness_A": 20.8, "surface_cell": {"a": 5.8, "b": 8.54, "gamma": 95.4}}}, "ground_state": {"method": "r²SCAN+rVV10", "program": "dft", "energy_above_hull_meV_per_atom": 87, "magnetic_order": "none"}, "notes_on_the_results": {"notes": ["Once relaxed, the slab seems to have an electric field inside, which tilts its levels from one face to the other. So its levels are unreliable, and aren't given as values.", "Relaxing forms new Ag–As bonds of 2.60 Å.", "It moves Ag atoms by up to 2.6 Å, so the values are of a face that has rearranged, and may no longer end as it was cut.", "The slab has a gap of at most 0.4 eV, because its faces have states of their own or charge passes between them. Moments or a larger reconstruction could widen the gap and lower the energy.", "Another cut of this face, which the learned potential puts about as low or lower, wasn't calculated to the end or failed a check."]}, "run_times": {"this_property": ["The learned potential PET-OMat, first guess at the structure, which DFT may not use (8 atoms): 12 s on 4 vCPUs (AMD EPYC).", "The learned potential PET-OMat, screening and relaxations of candidate slabs, 6 runs (at most 128 atoms): from 43 s (1 face) to 6.2 min (13 faces) on 16 vCPUs, summing to 12 min.", "r²SCAN+rVV10 single point, 43 runs: from 10 s (16 atoms, 36 k-points) to 10 min (80 atoms, 35 k-points, cell with vacuum) on 16 vCPUs, summing to 95 min.", "r²SCAN+rVV10 single point, 8 runs: from 17 s (8 atoms, 4×4×4 k-mesh) to 41 s (24 atoms, 4 k-points, cell with vacuum) on 4 vCPUs (Intel Xeon), summing to 3.9 min.", "r²SCAN+rVV10 relaxation in a fixed cell, 7 runs (cell with vacuum): from 40 s (24 atoms, 6 k-points, 7 steps) to 2.6 min (40 atoms, 9 k-points, 9 steps) on 16 vCPUs (Intel Xeon), summing to 11 min.", "r²SCAN+rVV10 single point with band energies, 3 runs (40 atoms, cell with vacuum): from 2.0 min to 2.7 min (both of those: 12 k-points, bands at 20 k-points) on 16 vCPUs (Intel Xeon), summing to 7.3 min.", "r²SCAN+rVV10 single point with band energies, 2 runs (8 atoms, 48 k-points, bands at 1 k-point): 19 s each on 4 vCPUs (Intel Xeon).", "HSE06 single point with band energies (8 atoms, 48 k-points, bands at 10 k-points): 40 s on 16 vCPUs (Intel Xeon).", "HSE06 single point, 3 runs (24 atoms, cell with vacuum): from 55 s (4 k-points) to 84 s (6 k-points) on 16 vCPUs (Intel Xeon), summing to 3.4 min.", "Together these used 35 vCPU-hours.", "These runs were for 11 cuts of its faces together."]}}